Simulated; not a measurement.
{"formula": "KPO2NH", "space_group": "R-3", "property": "band gap under pressure", "method": {"name": "r²SCAN, from cells of slightly less and more volume with the shape and atoms relaxed, at 0 K", "program": "dft", "known_error": "In our tests of r²SCAN on nine mostly stiff crystals without moments, the gap's dE/d ln V was on average 1.0 eV from the measured one and its dE/dP 7 meV per GPa, though a soft crystal's error per GPa can be many times that."}, "notes": ["The remaining notes are on the crystal's structure and ground state.", "The gap in r²SCAN is typically 20 to 30% too narrow, by our tests."], "structure": {"cell": {"a": 12.641, "c": 10.174}, "sites": [["K", "18f", 0.0376, 0.2636, 0.0902], ["P", "18f", 0.0229, 0.1472, 0.6976], ["O", "18f", 0.029, 0.1749, 0.8411], ["O", "18f", 0.0392, 0.2437, 0.6], ["N", "18f", 0.0211, 0.1332, 0.3379], ["H", "18f", 0.0284, 0.1696, 0.43]], "relaxed_in": "r²SCAN", "starting_structure": "a calculated one from the Materials Project"}, "values": {"gap_slope_with_pressure_meV_per_GPa": 124, "gap_slope_with_log_volume_eV": -4.43, "least_direct_gap_slope_with_log_volume_eV": -4.57, "hydrostatic_bulk_modulus_GPa": 35.7}, "ground_state": {"method": "r²SCAN", "program": "dft", "energy_above_hull_meV_per_atom": 0, "band_gap_eV": 6.07, "magnetic_order": "none"}, "notes_on_the_results": {"notes": ["With 2% less and more volume (steps of 0.02 in ln V), and the shape and atoms relaxed, the pressure changes by +0.76 and −0.67 GPa, which is a bulk modulus of 35.7 GPa. Each 1% of volume changes a by 0.34% and c by 0.31%.", "The r²SCAN gap changes by +89 meV when squeezed and by −88 meV when stretched, so dE/d ln V is −4.43 eV and dE/dP is 124.0 meV per GPa.", "The least direct gap changes by +92 meV when squeezed and by −91 meV when stretched, so its dE/d ln V is −4.57 eV and its dE/dP is 128.0 meV per GPa."]}, "run_times": {"this_property": ["r²SCAN relaxation in a fixed cell, 5 runs (36 atoms, 100 k-points): from 15 s (2 steps) to 29 s (6 steps) on 16 vCPUs (AMD EPYC), summing to 1.9 min.", "r²SCAN single point with band energies, 3 runs (36 atoms, 3×3×3 k-mesh, bands at 30 k-points): 9 to 12 s each on 16 vCPUs (AMD EPYC), summing to 33 s.", "Together these used 39 vCPU-minutes."]}}